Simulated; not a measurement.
{"formula": "K2UI2Br4", "space_group": "C2/m", "property": "magnetic ordering temperature, exchange couplings and magnons", "method": {"name": "r²SCAN+U (U = 1 eV on uranium) fit to collinear orders' energies, with a classical Monte Carlo", "program": "The DFT code and UppASD 6.0.2", "known_error": "Our tests had too few crystals with such spins to give its error."}, "notes": ["These values belong to the calculated collinear order, which may well not be the real one, and another order would have others.", "The couplings are from the energies of collinear orders, with the relaxed crystal held. 14 runs were made, in cells of up to 36 atoms. The k-meshes have 9 to 18 points. The order's distortion, which is averaged out of the structure, is left out of these runs too. It lowers the calculated order, so the model can understate that order's stability and its ordering temperature.", "The Curie–Weiss temperature is much rougher than an ordering temperature, and can have the wrong sign where couplings compete.", "With the same couplings, quantum spins S would have mean-field and Curie–Weiss temperatures (S + 1)/S times as large as these classical ones.", "With a U the couplings and magnons may still be too strong. Classical spins order too low, which can hide that in the temperature.", "The remaining notes are on the crystal's structure and ground state.", "The ground state's moments on uranium are the spins alone, without the orbital moments that spin–orbit coupling brings. The real moments on uranium, and their order, may be quite different, or they may vanish.", "In our tests on UO₂, CeO₂ and CeF₃, the gap in r²SCAN+U was about 1 to 3 eV too narrow (against the measured gaps in Chen and Kaltsoyannis, J. Phys. Chem. C 126, 11426, 2022; Lukens et al., Chemical Science, 2023; and Itoh et al., Journal of Luminescence, 2009).", "r²SCAN+U can choose the wrong magnetic order, or give one to a crystal that really has none."], "caution": "Some of these results are doubtful; see the notes after them.", "values": {"neel_temperature_K": null}, "structure": {"cell": {"a": 13.919, "b": 7.798, "c": 8.028, "beta": 123.79}, "sites": [["K", "4i", 0.2484, 0, 0.792], ["U", "2a", 0, 0, 0], ["I", "4i", 0.2513, 0, 0.3528], ["Br", "8j", 0.0545, 0.2496, 0.8176]], "relaxed_in": "r²SCAN+U (U = 1 eV on uranium)", "starting_structure": "a calculated one from the Alexandria database"}, "ground_state": {"method": "r²SCAN+U", "program": "dft", "energy_above_hull_meV_per_atom": 15, "magnetic_order": "antiferromagnetic"}, "notes_on_the_results": {"notes": ["The fit is too poor for any of the figures below to be given as a value. Such a misfit comes from couplings of more than two spins, from orbitals that are filled differently in different orders, or from longer couplings than could be fitted.", "They are fitted to E = −Σ J e·e over pairs of unit vectors, so a positive J favours parallel spins. There are 4 couplings, out to 8.1 Å, which take in those of longer bonds. Of the couplings, 2 are too small to tell from none, and taken as none. The fit misses the energies by 0.01 meV per spin, where those energies span 0.09 meV per spin. The spins are U 2.0 μB, by the orders' net moments. Spin–orbit coupling is left out, and the functional describes the f moments of U badly, so what follows may be far from the truth.", "The chief couplings in meV, each with the first atom's number of such neighbours and how their spins lie: U–U −0.02 (2 at 7.80 Å, opposed), −0.01 (4 at 8.12 Å, half opposed).", "All of one atom's couplings add up to: U +0.04 meV. In such a sum each counts as positive where it favours this order. In the model, parallel spins lie 0.06 meV per spin above this order, with the structure held.", "Cooled in UppASD, the model ends in a spiral or canted state, under 0.01 meV per spin below this order. That gain is 9.2% of the cooled state's energy. In that state the U–U pairs at 8.12 Å that are parallel in this order have a mean cosine of −0.29, and the U–U pairs at 8.12 Å that are opposed in this order have a mean cosine of −0.15. The gain is under twice what the fit misses its own energies by, so it doesn't show which state is really lower.", "In a classical Monte Carlo (UppASD) the cooled state orders at 0.04 K, against 0.16 K in mean field. That state isn't the collinear order that was calculated. In one direction its order has next to no stiffness, since its layers or chains are hardly coupled or since couplings cancel, and a lone layer or chain of such spins never quite orders. So the Monte Carlo's figure is only an estimate: the temperature at which the order spreads across the finite sample that was simulated, or across one of its layers. Whether and where the real crystal orders would depend on its anisotropy and on quantum fluctuations, which are left out. The Curie–Weiss temperature is −0.28 K for these classical spins.", "The remaining notes are on the crystal's structure and ground state.", "An order of the f orbitals strains the crystal by up to 0.4% and shifts atoms by up to 0.02 Å, which is averaged out in the structure that is given."]}, "run_times": {"this_property": ["r²SCAN+U single point, 8 runs (spin-polarised): from 45 s (18 atoms, 18 k-points) to 3.8 min (36 atoms, 12 k-points) on 16 vCPUs (Intel Xeon), summing to 17 min.", "r²SCAN+U single point, 6 runs (18 atoms, spin-polarised): from 74 s to 2.3 min (both of those: 15 k-points) on 4 vCPUs, summing to 10 min.", "UppASD, classical Heisenberg Monte Carlo temperature scan with the model's ground state (2 spins and 6 couplings per cell, supercells of some thousands of spins): 26 s on 16 vCPUs (Intel Xeon).", "Together these used 5.3 vCPU-hours."]}}